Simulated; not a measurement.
{"formula": "TiS2", "space_group": "R-3m", "property": "effective masses", "method": {"name": "r²SCAN+rVV10 without spin–orbit coupling or phonons, as the bare bands' conductivity masses, averaged over each edge's carriers at 300 K", "program": "The DFT code and BoltzTraP2 26.3.1"}, "notes": ["A carrier's mass is the harmonic mean over directions.", "The distance to the next band is the least at one k-point, among the states within 0.1 eV of the edge.", "Coordinates of k are in the reciprocal axes of the conventional cell.", "The remaining notes are on the crystal's structure and ground state.", "A crystal with this formula and space group has been made, but this one began from another, predicted structure, and needn't have the same arrangement of atoms."], "caution": "Some of these results are doubtful; see the notes after them.", "values": {"electron_mass_mₑ": 0.62, "electron_masses_by_direction_mₑ": {"in the ab plane": 0.49, "along c": 1.2}, "electron_density_of_states_mass_mₑ": 1.9, "effective_density_of_conduction_states_at_300_K_per_cm3": 6.3e+19, "conduction_bottom_at": "zone-boundary point k = (0.5, 0, 0.5)", "distance_to_the_next_conduction_band_eV": 0.12, "hole_mass_mₑ": 0.26, "hole_masses_by_direction_mₑ": {"in the ab plane": 0.18, "along c": 5.0}, "hole_density_of_states_mass_mₑ": 0.76, "effective_density_of_valence_states_at_300_K_per_cm3": 1.7e+19, "valence_top_at": "Γ", "distance_to_the_next_valence_band_eV": 0.0}, "measured": ["Measured on TiS2 (C6 (CdI2 type), P-3m1): electron mass 1.5 m_e (9e+20 carriers per cm³, 298 K, n-type, slightly Ti-rich).", "Measured on TiS2 (C6, P-3m1): electron mass 1.5 m_e (single crystal, 9e+20 carriers per cm³, 298 K, n-type, Ti-rich)."], "structure": {"cell": {"a": 3.411, "c": 35.03}, "sites": [["Ti", "6c", 0, 0, 0.0819], ["S", "6c", 0, 0, 0.2112], ["S", "6c", 0, 0, 0.3752]], "relaxed_in": "r²SCAN+rVV10", "starting_structure": "a calculated one from the Alexandria database"}, "ground_state": {"method": "r²SCAN+rVV10", "program": "dft", "energy_above_hull_meV_per_atom": 5, "magnetic_order": "none"}, "notes_on_the_results": {"notes": ["Two bands meet at the valence top, to within 5 meV.", "The gap of these bands, 0.11 eV, is well under HSE06's with spin–orbit coupling, 0.54, so a light band's mass is probably too light.", "The remaining notes are on the crystal's structure and ground state.", "The crystal lies 5 meV per atom above another structure of this formula, one from the Materials Project in space group P-3m1.", "In r²SCAN+rVV10, a gap as narrow as this crystal's is often half the real one, or less."], "on_the_method": {"known_error": "These bands' gap is far from HSE06's, which our tests don't cover, and a light band's mass can then be off by a factor of two or more."}}, "run_times": {"this_property": ["r²SCAN+rVV10 single point with band energies, 2 runs (6 atoms, 200 k-points): 7 s (bands at 49 k-points) and 7 s (bands at 197 k-points) on 4 vCPUs (AMD EPYC).", "r²SCAN+rVV10 single point with band energies, 4 runs (6 atoms, 200 k-points): from 6 s (bands at 251 k-points) to 7 s (bands at 254 k-points) on 16 vCPUs (AMD EPYC), summing to 25 s.", "BoltzTraP2, band interpolation and Boltzmann transport (6 atoms, 9 bands, 711 irreducible k-points): 30 s on 4 vCPUs (Intel Xeon).", "Together these used 9.6 vCPU-minutes."]}}